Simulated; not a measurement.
{"fragment": "CH3C(C)(CH3)NH2", "formula": "C4H8N", "face": "Co(0001)", "about": "Part of a network of reactions for the thermal atomic layer deposition of Co on itself. The slab was cut from the crystal at rev-vdW-DF2's lattice (a = 2.478, c = 4.003 Å), and is 6.0 Å thick, with its lowest 50% of atoms held. It's a magnet in rev-vdW-DF2, with up to 1.7 μB on an atom, and the learned potentials that proposed its structures take no spin. In rev-vdW-DF2's tests of this slab with Cl, CO and an adatom, a finer k-mesh than the energies' moved an energy of adsorption by up to 0.02 eV (1.2%), a wider cell (where the site was the same) by 0.01 eV (0.7%), and more held layers by 0.02 eV (0.9%), where the percentages are of those energies' mean size. r²SCAN+rVV10 makes the clean slab a stronger magnet than rev-vdW-DF2 does (1.80 μB an atom against 1.67), and can stand apart on it: counted from CH₄ and H₂, it puts a C atom 0.67 eV higher, against at most 0.13 on the pure metals without spin.", "method": "Plane-wave PAW DFT. rev-vdW-DF2 made the structures and vibrations, from starts that learned potentials proposed, and r²SCAN+rVV10, optB88-vdW and RPBE are single points on those structures. optB88-vdW is close kin to rev-vdW-DF2, so their agreement shows little, and RPBE has no dispersion, so it binds large fragments too weakly. A star marks what is adsorbed. Each fragment is alone in its cell on a clean face, where a film that grows is crowded and rough. Energies are electronic, with no zero-point energy unless they say so. The slab is Co64, with its lowest 32 atoms held, in a cell of 0.85 nm² by 22.5 Å, with a dipole correction. Its k-mesh is 2×2 shifted for structures and 3×3 shifted for energies, which are extrapolated from a Gaussian smearing of 0.2 eV. Each energy had a search for lower electronic states. rev-vdW-DF2's also tested for a magnet, and the other methods have spin only where it found one. Free molecules and solids were relaxed in rev-vdW-DF2 too, in cells and meshes of their own, and each method has one cutoff for them and the slab. Atoms count as bonded within 1.22 times the sum of their covalent radii plus 0.1 Å, and hollows of different stacking aren't told apart. Wavenumbers are with the slab held still, so by the reduced mass the stretch of a bond to one of its atoms is too low, by up to about half where that atom is much the lighter.", "search": "The learned potential PET-MAD relaxed 112 starts, which were made by docking it at random sites. It then tried 96 changes to the lowest. Another learned potential relaxed 144 more starts. DFT relaxed 3 of the proposed structures.", "known_errors": ["Against 9 binding energies of H, O and small molecules on Ru, Rh and Ir, derived from measurements, the mean absolute error was 0.33 eV (29% of the mean size) in rev-vdW-DF2, 0.49 (43%) in r²SCAN+rVV10, 0.33 (29%) in optB88-vdW and 0.29 (25%) in RPBE. In rev-vdW-DF2, all of them were too strong. RPBE's error is mostly that of NH₃ and two alkanes, which it binds too weakly or not at all. In rev-vdW-DF2, 7 differences between them of over 0.2 eV (0.61 on average) were 25% off, and 100% had the right sign. So rev-vdW-DF2 missed our pass mark (0.2 eV and 25%, with differences under 50% off and 85% right in sign). Trends between faces are barely tested. No measured case had a halogen, a precursor or a large ligand, or was on Mo or a compound.", "A random 75 early fragments were searched again, about three times as hard and from another seed. In rev-vdW-DF2 that found a state over 0.1 eV lower (3% of a mean formation energy) in 6 of them, by at most 0.8 eV. The larger ones among them had had about 50 to 65 starts on PET-MAD, where later ones have 112."], "first_starts_that_became_something_else_on_PET-MAD": {"cyclo[C(CH3)(NH2)CH2CH]*": 2, "cyclo[C(CH3)(NH2)CCH3]*": 1, "cyclo[C(CH3)2CNH2]*": 1, "CH3C(NH2)CHCH* + H*": 1, "others": 1}, "formation_energy_eV": {"reaction": "4 CH4(g) + NH3(g) → CH3C(C)(CH3)NH2* + 5.5 H2(g)", "rev-vdW-DF2": 2.68, "r²SCAN+rVV10": 3.37, "optB88-vdW": 2.69, "RPBE": 4.62, "range": "1.94 eV, 58% of their mean size (0.69 eV without RPBE)", "signs": "agree"}, "in_rev-vdW-DF2": {"bonded": "C to 3 Co; N to 1 Co", "bonds_to_the_slab_Å": {"C1–Co(s)": [1.83, 1.84, 1.93], "N11–Co(s)": [2.09]}, "own_bonds_Å": {"C1–C2": 1.51, "C2–C3": 1.53, "C2–C7": 1.53, "C2–N11": 1.51}, "bader_charge_e": -0.37, "bader_charges_e": {"C1": -0.54, "C2": 0.32, "C3": 0.01, "C7": 0.01, "N11": -0.98}, "work_function_eV": {"clean": 5.21, "with_it": 3.89}, "d_band_centre_of_the_bonded_atoms_when_clean_eV": -1.39, "moment_of_the_cell_μB": {"clean": 106.89, "with_it": 104.63}, "largest_move_of_a_slab_atom_Å": 0.22, "wavenumbers_cm-1": "70 89 105 223 226 246 265 312 376 387 508 513 532 578 767 895 914 919 967 993 1018 1139 1199 1245 1343 1363 1416 1427 1434 1447 1545 2924 2928 2992 2994 3015 3020 3343 3434", "poses_and_their_eV_above_it_on_the_structures_mesh": [["C to 3 Co; N to 1 Co", 0.0], ["C to 3 Co; N to 1 Co", 0.08]], "structure_Å": "C1 0.00 0.00 1.20; C2 -0.01 0.52 2.62; C3 -1.28 0.16 3.38; H4 -2.17 0.50 2.83; H5 -1.27 0.62 4.39; H6 -1.35 -0.93 3.49; C7 1.25 0.14 3.40; H8 1.29 -0.95 3.52; H9 1.23 0.60 4.40; H10 2.15 0.45 2.86; N11 0.01 1.99 2.28; H12 0.85 2.47 2.61; H13 -0.82 2.49 2.61; Co(s) -1.29 -0.58 0.03; Co(s) 1.29 -0.58 0.03; Co(s) 0.01 1.66 0.21"}, "run_times": ["a search for a fragment's poses with the learned potential PET-MAD (77 atoms): 703 s on 16 vCPUs (AMD EPYC).", "relaxations with a learned potential, and not DFT (77 atoms): 19 s on one shared H100.", "rev-vdW-DF2 relaxation of a slab, 4 runs (64 to 77 atoms): 82 to 314 s each on 16 vCPUs (AMD EPYC, Intel Xeon).", "rev-vdW-DF2 single point on a slab, with a search for lower electronic states, 3 runs (64 to 77 atoms): 138 to 294 s each on 16 vCPUs (AMD EPYC, Intel Xeon).", "r²SCAN+rVV10 single point on a slab, with a search for lower electronic states, 2 runs (64 to 77 atoms): 241 to 304 s each on 16 vCPUs (AMD EPYC).", "optB88-vdW single point on a slab, with a search for lower electronic states, 2 runs (64 to 77 atoms): 225 to 277 s each on 16 vCPUs (AMD EPYC, Intel Xeon).", "RPBE single point on a slab, with a search for lower electronic states, 2 runs (64 to 77 atoms): 124 to 268 s each on 16 vCPUs (AMD EPYC, Intel Xeon).", "rev-vdW-DF2 force constants of an adsorbate by finite differences in the DFT code, 3 runs (77 atoms): 644 to 3,561 s each on 16 vCPUs (Intel Xeon)."]}